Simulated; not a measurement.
{"formula": "La2Pd2Cu", "space_group": "Immm", "property": "orbital make-up of the electronic states", "method": {"name": "r²SCAN, with Löwdin's projections of the states", "program": "our DFT code", "known_error": "In our tests on 61 crystals, our DFT code and VASP agreed within 0.05 eV on a centre and 1 point on a share nine times in ten, but another choice of orbitals often changes a share by 10 to 60% of itself, and typically moves a centre by 0.1 eV, or by 0.3 for an early metal's d and 0.7 for a metal's p."}, "notes": ["Our DFT code projects the states on free atoms' orbitals, made orthogonal by Löwdin's method, and our own script averages over energy, so counts and shares are approximate.", "A shell's centre is the mean energy of the middle 80% of its filled states, over all its element's atoms, and its marks are the means around their 10% and 90% points. Its count includes its share of the bonds, so a formally empty shell has one too.", "Energies are from the Fermi level, and states are counted down to −12 eV, or −17 for La 5d. A shell may have gaps between its marks, so its centre is a mean and needn't be a level. Weight in a distant band can pull a mark far out, and the centre too.", "Densities of states are of both spins, and are converged to about 5%, except beside narrow peaks and in dips. Those at the Fermi level are averaged over about 0.1 eV, so beside a steep edge they take in its tail.", "The rest of the states lies in shells that aren't named, such as most elements' outer s, or in no orbital, as between the atoms. Most metals' empty p shells aren't projected on, so their neighbours' counts and shares take in part of that weight.", "The d shell of La is wide enough to take in part of the neighbours' states, so its weight in the filled states and at the Fermi level can be too high.", "The f shell of La is empty in the free atom, so its count is mixed in from other states, and its weight in the filled states and at the Fermi level depends much on the projection."], "values": {"filled_shells": {"La 5d": {"electrons_per_atom": 2.2, "centre_eV": -2.22, "lower_mark_eV": -4.4, "upper_mark_eV": -0.2}, "La 4f": {"electrons_per_atom": 0.2, "centre_eV": -2.29, "lower_mark_eV": -4.1, "upper_mark_eV": -0.2}, "Pd 4d": {"electrons_per_atom": 9.2, "centre_eV": -3.42, "lower_mark_eV": -4.4, "upper_mark_eV": -2.2}, "Cu 3d": {"electrons_per_atom": 9.7, "centre_eV": -2.68, "lower_mark_eV": -3.8, "upper_mark_eV": -2.0}}, "states_at_the_fermi_level_per_eV_per_atom": 0.75, "mean_states_per_eV_per_atom_in_ranges_from_the_fermi_level": {"−1.5 to 0 eV": 0.49, "−0.3 to 0 eV": 0.76, "0 to 0.3 eV": 0.67, "0 to 1.5 eV": 0.93}, "shares_at_the_fermi_level_percent": {"La 5d": 61, "Pd 4d": 10, "La 4f": 5, "Cu 3d": 3, "the rest": 22}, "states_at_the_fermi_level_per_eV_per_atom_of_its_element": {"La 5d": 1.14, "La 4f": 0.097, "Pd 4d": 0.18, "Cu 3d": 0.11}}, "structure": {"cell": {"a": 4.586, "b": 5.675, "c": 8.558}, "sites": [["La", "4i", 0, 0, 0.3057], ["Pd", "4g", 0, 0.251, 0], ["Cu", "2b", 0, 0.5, 0.5]], "relaxed_in": "r²SCAN", "starting_structure": "a calculated one from the Alexandria database"}, "ground_state": {"method": "r²SCAN", "program": "our DFT code", "energy_above_hull_meV_per_atom": 68, "magnetic_order": "none"}, "notes_on_the_results": {"notes": ["Within 1.5 eV of the Fermi level the density of states, per eV and atom and averaged over about 0.1 eV, is highest (1.28) at +1.25 eV. Within 1.5 eV of the Fermi level it is lowest (0.21) at −1.15 eV.", "The remaining notes are on the crystal's structure and ground state.", "Another structure of this formula, one from Alexandria in space group C2/m, lies 29 meV per atom below the crystal."]}, "run_times": {"this_property": ["Our DFT code, r²SCAN single point with density of states (5 atoms, 10×10×10 k-mesh, 18×18×18 k-mesh for the density of states): 45 s on 16 vCPUs (Intel Xeon)."]}}